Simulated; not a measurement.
{"formula": "CsK3Bi2O5", "space_group": "Cm", "property": "band gap", "method": {"name": "HSE06, without phonons or spin–orbit coupling, but for the values that name the coupling", "program": "dft", "known_error": "In our tests on 56 compounds of Tl, Pb or Bi, HSE06 without spin–orbit coupling missed the measured gap by 0.5 eV on average, and was usually too wide."}, "notes": ["HSE06's band edges were sought on its k-mesh, at points where the ground state's bands lie at or near their edges, and where its own levels pointed to a narrower gap. So a place that symmetry doesn't fix is usually taken from those bands, and is only rough.", "The change that spin–orbit coupling makes to the gap is from HSE06 made self-consistent with it.", "In our tests on 16 gaps under 4 eV, HSE06 with the coupling was 0.2 eV narrower than measured on average, and it can be 1 eV narrower in an ionic crystal.", "Coordinates of k are in the reciprocal axes of the conventional cell."], "values": {"band_gap_eV": 3.96, "gap_type": "indirect", "valence_top_at": "zone-boundary point k = (1, 0, 0)", "conduction_bottom_at": "near k = (0.39, 0.34, −0.55)", "least_direct_gap_eV": 4.21, "least_direct_gap_at": "zone-boundary point k = (0.5, 0.5, −0.5)", "band_gap_with_spin_orbit_eV": 3.8, "least_direct_gap_with_spin_orbit_eV": 4.08}, "structure": {"cell": {"a": 9.623, "b": 6.714, "c": 8.041, "beta": 99.76}, "sites": [["Cs", "2a", 0, 0, 0], ["K", "2a", 0.0116, 0, 0.5125], ["K", "2a", 0.3381, 0, 0.3802], ["K", "2a", 0.6631, 0, 0.6446], ["Bi", "2a", 0.3642, 0, 0.8364], ["Bi", "2a", 0.6712, 0, 0.2118], ["O", "2a", 0.5813, 0, 0.9498], ["O", "4b", 0.065, 0.2733, 0.2989], ["O", "4b", 0.3799, 0.226, 0.674]], "relaxed_in": "r²SCAN", "starting_structure": "a calculated one from the Open Quantum Materials Database"}, "ground_state": {"method": "r²SCAN", "program": "dft", "energy_above_hull_meV_per_atom": 43, "band_gap_eV": 3.29, "band_gap_with_spin_orbit_eV": 3.12, "magnetic_order": "none"}, "run_times": {"this_property": ["HSE06 single point with band energies, 2 runs (11 atoms, bands at 5 k-points): 15 s (30 k-points) and 15 s (18 k-points) on 16 vCPUs (Intel Xeon).", "HSE06+SOC single point with band energies (11 atoms, 18 k-points, bands at 5 k-points): 81 s on 16 vCPUs (Intel Xeon).", "Together these used 30 vCPU-minutes."]}}